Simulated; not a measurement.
{"formula": "CaMo2O4", "space_group": "Fd-3m", "property": "dielectric response", "method": {"name": "PBEsol+U (U = 4.38 eV on Mo) perturbation theory, at 0 K, in its magnetic order and averaged over that order's domains", "program": "dft", "known_error": "In our tests of PBEsol on magnetic insulators, nearly all with a U, the electronic permittivity was typically 17% above the measured one (17 crystals, whose mean errors ran from 5 to 40%), and the static one typically 15% off, mostly too high, and at worst by about 43% (19, many measured at room temperature), but no tested crystal had a moment on a 4d or 5d metal."}, "notes": ["The indices and the reflectance, at normal incidence, hold well below the gap and above the vibrations, and the polarisability is by Clausius and Mossotti's relation.", "Tensors have x along a and y in the plane of a and b, and a Born tensor is that of the atom at its site's listed position, with a row for each direction of the field.", "The listed frequencies are harmonic, at Γ and transverse, with each degenerate set given once. Stability away from Γ wasn't calculated.", "The remaining notes are on the crystal's structure and ground state.", "The gap in r²SCAN+U may be too narrow, but a U on Mo or W can also open a gap in a crystal that is really a metal.", "r²SCAN+U can choose the wrong magnetic order, or give one to a crystal that really has none."], "caution": "The crystal's structure or ground state is in some doubt; see the notes after the results.", "values": {"static_permittivity": 9.39, "electronic_permittivity": 4.48, "ionic_permittivity": 4.91, "refractive_index": 2.12, "principal_refractive_indices": [2.116, 2.116, 2.116], "birefringence": 0.0, "reflectance_below_the_gap": 0.128, "electronic_polarisability_Å3_per_formula_unit": 12.1, "static_permittivity_tensor": [[9.39, 0, 0], [0, 9.39, 0], [0, 0, 9.39]], "electronic_permittivity_tensor": [[4.48, 0, 0], [0, 4.48, 0], [0, 0, 4.48]], "born_charges_e": [{"site": "Ca", "mean": 2.61}, {"site": "Mo", "mean": 2.94, "tensor": [[2.94, 0.84, 0.84], [0.84, 2.94, 0.84], [0.84, 0.84, 2.94]]}, {"site": "O", "mean": -2.12, "tensor": [[-2.12, 0.1, 0.1], [0.1, -2.12, 0.1], [0.1, 0.1, -2.12]]}], "infrared_active_frequencies_cm-1": [161, 281, 419, 505], "permittivity_that_each_adds": [0.59, 0.64, 2.74, 0.94], "other_optical_frequencies_cm-1": [131, 205, 212, 320, 384, 390, 414, 426, 471, 522, 529, 571], "highest_polar_longitudinal_frequency_cm-1": 617}, "structure": {"origin_choice": 2, "cell": {"a": 9.142}, "sites": [["Ca", "8a", 0.125, 0.125, 0.125], ["Mo", "16d", 0.5, 0.5, 0.5], ["O", "32e", 0.2656, 0.2656, 0.2656]], "relaxed_in": "r²SCAN+U (U = 2.7 eV on Mo)", "starting_structure": "a calculated one from the Materials Project"}, "ground_state": {"method": "r²SCAN+U", "program": "dft", "energy_above_hull_meV_per_atom": 34, "magnetic_order": "antiferromagnetic"}, "notes_on_the_results": {"notes": ["Perturbation theory here doesn't take r²SCAN+U with spin, so the crystal was relaxed again in PBEsol+U, with a U of 4.38 eV on Mo. These results are for that crystal, and the structure that is given is the one from which it began. The new cell is 1.2% smaller, and its gap on the k-mesh is 2.80 eV.", "Of the 4.91 that the ions add to the mean permittivity, 2.74 comes from the vibration at 419 cm⁻¹ (kinetic energy 77% O and 23% Mo), 0.94 from that at 505 cm⁻¹ (85% O and 11% Mo) and 0.64 from that at 281 cm⁻¹ (56% Mo and 43% Ca). The lowest vibration that adds 0.1 or more is at 161 cm⁻¹ (45% Mo, 39% Ca and 16% O), and adds 0.59. The polar vibrations' mean frequency, weighted by what each adds and taken over inverse squares, is 312 cm⁻¹.", "The lowest optical vibration's kinetic energy is 82% Mo and 18% O, and the highest one's 100% O.", "The structure's symmetry forbids piezoelectricity.", "The remaining notes are on the crystal's structure and ground state.", "The crystal lies 34 meV per atom above another structure of this formula, one from the Materials Project in space group Pnma.", "In its magnetic order, a distortion strains the crystal by up to 2.2% and shifts atoms by up to 0.06 Å, which is averaged out in the structure that is given.", "A U works against bonds between atoms of Mo or W, and favours moments in their place: in our tests with r²SCAN, it removed the pairs of MoO₂'s measured structure, and took the real La₂Mo₂O₇ from 9 to 67 meV per atom above the hull. Here such atoms have moments and lie near enough to bond, so those moments, the structure and any gap may be false, and the crystal may seem more stable than it is."]}, "run_times": {"this_property": ["PBEsol+U single point, 2 runs (28 atoms, spin-polarised): 24 s (36 k-points) and 32 s (96 k-points) on 4 vCPUs (AMD EPYC).", "PBEsol+U relaxation (28 atoms, 36 k-points, spin-polarised, 4 steps): 26 s on 16 vCPUs (Intel Xeon).", "PBEsol+U single point with band energies, 3 runs (28 atoms, 96 k-points, spin-polarised): from 23 s (bands at 6 k-points) to 37 s (bands at 42 k-points) on 16 vCPUs, summing to 93 s.", "PBEsol+U DFPT Γ-point phonons, permittivity and Born charges with their ground state (28 atoms, 36 k-points, 144-point k-mesh for the field's response in a reduced basis, spin-polarised): 12 min on 16 vCPUs (AMD EPYC).", "Together these used 3.8 vCPU-hours."]}}